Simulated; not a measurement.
{"formula": "Na3BO3", "space_group": "P2_1/c", "property": "Seebeck coefficient against doping and temperature", "of": {"carriers": "electrons"}, "method": {"name": "Boltzmann equation at a constant relaxation time, on HSE06's bands with spin–orbit coupling, as our own script fitted them to its levels and r²SCAN's", "program": "The DFT code and BoltzTraP2 26.3.1", "known_error": "In our only tests with gaps over 1 eV in r²SCAN, on three oxides and TiCoSb, whose gaps reach 2.2 eV, it fell short of all 14 measured coefficients, typically by a third."}, "notes": ["BoltzTraP2 interpolated the bands from 120 k-points that symmetry leaves distinct, and misses further points near the edges by about 1 meV.", "Each mass is that of one parabolic band with as many electrons and the same conductivity or Seebeck coefficient.", "The values without an axis are for grains of all orientations side by side. In so low a symmetry the axes are the conductivity's principal ones, which are found anew at each doping and temperature.", "While one sign of carrier conducts, the coefficient depends on how the relaxation time changes with energy, and not on its length. The second set of values has scattering in proportion to the density of states, which in doped crystals missed measurements by more, nearly always falling short, and sometimes had the wrong sign.", "The highest power factor is sought among the dopings of 10¹⁷ to 10²¹ per cm³ that give the coefficient the carriers' own sign, and leave the Fermi level within 0.5 eV of the gap.", "Doping only moves the Fermi level in the static crystal's bands, which is crude at 10²¹ per cm³. Phonon drag and polarons are left out, and whether the crystal can be so doped or so heated isn't calculated.", "The remaining notes are on the crystal's structure and ground state.", "The gap in r²SCAN is typically 20 to 30% too narrow, by our tests."], "caution": "Some of these results are doubtful; see the notes after them.", "structure": {"cell": {"a": 5.661, "b": 7.408, "c": 9.535, "beta": 123.45}, "sites": [["Na", "4e", 0.0471, 0.1503, 0.4292], ["Na", "4e", 0.2073, 0.5266, 0.4543], ["Na", "4e", 0.4019, 0.2197, 0.2763], ["B", "4e", 0.2795, 0.6608, 0.8461], ["O", "4e", 0.0589, 0.6484, 0.8702], ["O", "4e", 0.2521, 0.5828, 0.7058], ["O", "4e", 0.4853, 0.2331, 0.0473]], "relaxed_in": "r²SCAN", "starting_structure": "a measured one from the Crystallography Open Database"}, "values": {"net_doping_per_cm3": [1e+18, 1e+19, 1e+20, 1e+21], "seebeck_coefficient_microvolt_per_K": {"300 K": [-408, -217, -70, null], "600 K": [-498, -302, -127, null], "900 K": [-551, -354, -170, null]}, "seebeck_coefficient_with_scattering_by_density_of_states_microvolt_per_K": {"300 K": [-359, -174, -47, null], "600 K": [-450, -256, -91, null], "900 K": [-503, -306, -128, null]}, "seebeck_coefficient_by_axis_microvolt_per_K": {"best conducting": {"300 K": [-408, -217, -71, null], "600 K": [-498, -302, -127, null], "900 K": [-552, -355, -170, null]}, "second": {"300 K": [-408, -217, -70, null], "600 K": [-498, -302, -127, null], "900 K": [-552, -355, -170, null]}, "third": {"300 K": [-408, -217, -70, null], "600 K": [-498, -302, -126, null], "900 K": [-550, -354, -169, null]}}, "conductivity_over_relaxation_time_1e18_per_ohm_m_s": {"300 K": [0.054, 0.54, 5.2, null], "600 K": [0.053, 0.53, 5.2, null], "900 K": [0.052, 0.52, 5.1, null]}, "conductivity_over_relaxation_time_by_axis_1e18_per_ohm_m_s": {"best conducting": {"300 K": [0.057, 0.57, 5.5, null], "600 K": [0.056, 0.56, 5.5, null], "900 K": [0.055, 0.55, 5.4, null]}, "second": {"300 K": [0.055, 0.55, 5.3, null], "600 K": [0.054, 0.54, 5.3, null], "900 K": [0.053, 0.53, 5.2, null]}, "third": {"300 K": [0.051, 0.5, 4.9, null], "600 K": [0.049, 0.49, 4.8, null], "900 K": [0.048, 0.48, 4.7, null]}}, "fermi_level_above_the_conduction_band_bottom_eV": {"300 K": [-0.06, 0.01, 0.15, null], "600 K": [-0.17, -0.04, 0.13, null], "900 K": [-0.3, -0.12, 0.11, null]}, "conductivity_mass_in_electron_masses": {"300 K": [0.52, 0.52, 0.54, null], "600 K": [0.53, 0.53, 0.54, null], "900 K": [0.54, 0.54, 0.55, null]}, "seebeck_mass_in_electron_masses": {"300 K": [0.51, 0.51, 0.52, null], "600 K": [0.52, 0.52, 0.52, null], "900 K": [0.52, 0.52, 0.53, null]}, "highest_power_factor_over_relaxation_time_1e10_W_per_m_K2_s": {"300 K": 3.0, "600 K": 8.3, "900 K": 15}, "doping_at_that_power_factor_per_cm3": {"300 K": 3e+19, "600 K": 9e+19, "900 K": 2e+20}, "seebeck_coefficient_at_that_power_factor_microvolt_per_K": {"300 K": -130, "600 K": -132, "900 K": -131}, "gap_of_these_bands_eV": 4.83}, "ground_state": {"method": "r²SCAN", "program": "dft", "energy_above_hull_meV_per_atom": 0, "magnetic_order": "none"}, "notes_on_the_results": {"notes": ["The bands are r²SCAN's, corrected by a fit to HSE06's own levels at 36 k-points. Near the edges the fit misses a point that is left out of it by about 1 meV, on average.", "The bands have a gap of 4.83 eV, against a gap of 3.73 eV in r²SCAN with spin–orbit coupling.", "Within 0.3 eV of their bottom, the conduction bands have minima at Γ (one valley).", "A null Seebeck coefficient at one doping is where the Fermi level would lie over 0.5 eV beyond the gap, which wasn't calculated."]}, "run_times": {"this_property": ["r²SCAN+SOC single point with band energies, 4 runs (28 atoms, 36 k-points): from 10 s (bands at 6 k-points) to 50 s (bands at 40 k-points) on 16 vCPUs, summing to 2.0 min.", "Gaussian-process model of a hybrid's correction to the bands, 3 runs: 1 to 2 s each on 4 vCPUs (AMD EPYC), summing to 5 s.", "HSE06+SOC single point with band energies, 3 runs (28 atoms, 12 k-points, light settings): from 76 s (bands at 12 k-points) to 1.8 min (bands at 9 k-points) on 32 vCPUs, summing to 4.7 min.", "BoltzTraP2, band interpolation and Boltzmann transport (28 atoms, 14 bands, 120 irreducible k-points): 6 s on 4 vCPUs (AMD EPYC).", "BoltzTraP2, band interpolation and search for valleys (28 atoms, 14 bands, 120 irreducible k-points): 3 s on 4 vCPUs (AMD EPYC).", "Together these used 3.0 vCPU-hours."]}}